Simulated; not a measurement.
{"formula": "Cs3La2NpS6", "space_group": "C2/m", "property": "altermagnetism and spin splitting", "method": {"name": "r²SCAN+rVV10", "program": "dft", "known_error": "Its classing of a given order agreed with a second analysis for all 137 antiferromagnets in our tests, so it is as sure as the calculated order and structure."}, "notes": ["These values belong to the calculated collinear order, which may well not be the real one, and another order would have others.", "The values leave out spin–orbit coupling.", "The remaining notes are on the crystal's structure and ground state.", "A partly filled 5f shell has several states in r²SCAN, and a calculation can end in one that is up to 0.1 eV per atom above the lowest, with another gap and another ranking of the magnetic orders.", "The moments on neptunium are the spins alone, without the orbital moment, which opposes the spin and is usually as large or larger. The real moments on neptunium, and their order, may be quite different, or they may vanish.", "r²SCAN puts the filled 5f levels of neptunium too high and the empty ones too low, so the real gap may be much wider than r²SCAN's.", "With spin–orbit coupling a gap in r²SCAN+rVV10 is usually too narrow, so it needn't be nearer the real one than the gap without.", "r²SCAN+rVV10 can choose the wrong magnetic order, or give one to a crystal that really has none."], "caution": "The crystal's structure or ground state is in some doubt; see the notes after the results.", "structure": {"cell": {"a": 7.393, "b": 12.809, "c": 8.403, "beta": 107.02}, "sites": [["Cs", "2a", 0, 0, 0], ["Cs", "4g", 0, 0.3321, 0], ["La", "4h", 0, 0.1661, 0.5], ["Np", "2d", 0, 0.5, 0.5], ["S", "4i", 0.236, 0, 0.689], ["S", "8j", 0.2265, 0.3366, 0.688]], "relaxed_in": "r²SCAN+rVV10", "starting_structure": "a calculated one from the Alexandria database"}, "values": {"is_altermagnet": false, "largest_spin_moment_within_a_sphere_μB": 3.65}, "ground_state": {"method": "r²SCAN+rVV10", "program": "dft", "energy_above_hull_meV_per_atom": 2, "magnetic_order": "antiferromagnetic", "kind_of_order_is_decided_in_this_method": false}, "notes_on_the_results": {"notes": ["In the calculated order, spins are opposed in 2/3 of the Np–Np pairs at 7.39 Å and in none at 8.40 Å. The real crystal's pattern can be another.", "It isn't an altermagnet, since a translation takes one spin's atoms to the other's, which makes the two spins' bands the same at every k-point. None of the orders that were searched is one.", "The remaining notes are on the crystal's structure and ground state.", "The magnetic order is undecided, since the orders that were compared may have ended in different structures or states."]}}